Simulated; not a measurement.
{"formula": "La2MgNiO6", "space_group": "R-3", "property": "infrared spectrum", "method": {"name": "r²SCAN+U (U = 2.4 eV on Ni), from the harmonic vibrations at Γ and the Born charges", "program": "dft", "known_error": "In our tests of r²SCAN on 200 measured infrared and Raman lines of 41 crystals, half of the frequencies were within 1.6% and nine in ten within 7%, soft ones worst, but no intensity was compared with a measurement."}, "notes": ["By symmetry, the optical modes are 4Ag + 4Eg, seen in Raman spectra alone; and 5Au + 5Eu, seen in infrared spectra alone.", "Only a few kinds of bond are examined in naming a mode's motion, so it may also stretch others.", "The lines are at their harmonic, transverse frequencies. Stability away from Γ wasn't calculated. Intensities are areas, averaged over directions and for a mole of the formula as it's written. A relative one has the largest as 100, and is null where symmetry forbids the line. Brackets give the direction of the field that is absorbed. Only the main shares of the kinetic energy are given.", "The remaining notes are on the crystal's structure and ground state.", "In a compound of low-spin Fe, Co or Ni without moments, the gap in r²SCAN+U can be too wide as well as too narrow."], "caution": "Some of these results are doubtful; see the notes after them.", "values": {"infrared_active_lines": 10, "strongest_line_cm-1": 627, "its_intensity_km_per_mol": 1681, "total_intensity_km_per_mol": 7716, "highest_polar_longitudinal_frequency_cm-1": 699, "lines": [{"frequency_cm-1": 65, "symmetry": "Eg", "relative_intensity": null, "raman_active": true, "kinetic_energy": "O 88%"}, {"frequency_cm-1": 129, "symmetry": "Ag", "relative_intensity": null, "raman_active": true, "kinetic_energy": "La 99%"}, {"frequency_cm-1": 143, "symmetry": "Au (∥ c)", "relative_intensity": 48, "raman_active": false, "kinetic_energy": "O 41%, La 38%, Ni 19%"}, {"frequency_cm-1": 160, "symmetry": "Eg", "relative_intensity": null, "raman_active": true, "kinetic_energy": "La 88%"}, {"frequency_cm-1": 172, "symmetry": "Eu (⊥ c)", "relative_intensity": 91, "raman_active": false, "kinetic_energy": "La 37%, O 37%, Ni 22%"}, {"frequency_cm-1": 227, "symmetry": "Ag", "relative_intensity": null, "raman_active": true, "kinetic_energy": "O 100%"}, {"frequency_cm-1": 288, "symmetry": "Eu (⊥ c)", "relative_intensity": 2, "raman_active": false, "kinetic_energy": "O 94%"}, {"frequency_cm-1": 355, "symmetry": "Au (∥ c)", "relative_intensity": 31, "raman_active": false, "kinetic_energy": "Mg 62%, O 36%"}, {"frequency_cm-1": 372, "symmetry": "Eu (⊥ c)", "relative_intensity": 87, "raman_active": false, "kinetic_energy": "Mg 79%, O 19%"}, {"frequency_cm-1": 384, "symmetry": "Au (∥ c)", "relative_intensity": 3, "raman_active": false, "kinetic_energy": "O 90%"}, {"frequency_cm-1": 386, "symmetry": "Ag", "relative_intensity": null, "raman_active": true, "kinetic_energy": "O 99%"}, {"frequency_cm-1": 427, "symmetry": "Eg", "relative_intensity": null, "raman_active": true, "kinetic_energy": "O 100%"}, {"frequency_cm-1": 432, "symmetry": "Au (∥ c)", "relative_intensity": 1, "raman_active": false, "kinetic_energy": "Ni 45%, O 36%, Mg 19%"}, {"frequency_cm-1": 455, "symmetry": "Eu (⊥ c)", "relative_intensity": 38, "raman_active": false, "kinetic_energy": "O 48%, Ni 45%"}, {"frequency_cm-1": 576, "symmetry": "Eg", "relative_intensity": null, "raman_active": true, "kinetic_energy": "O 100%", "motion": "stretches Ni–O"}, {"frequency_cm-1": 615, "symmetry": "Au (∥ c)", "relative_intensity": 58, "raman_active": false, "kinetic_energy": "O 76%, Ni 23%", "motion": "stretches Ni–O"}, {"frequency_cm-1": 627, "symmetry": "Eu (⊥ c)", "relative_intensity": 100, "raman_active": false, "kinetic_energy": "O 81%, Ni 17%", "motion": "stretches Ni–O"}, {"frequency_cm-1": 702, "symmetry": "Ag", "relative_intensity": null, "raman_active": true, "kinetic_energy": "O 100%", "motion": "stretches Ni–O"}]}, "structure": {"cell": {"a": 5.476, "c": 13.177}, "sites": [["La", "6c", 0, 0, 0.2508], ["Mg", "3a", 0, 0, 0], ["Ni", "3b", 0, 0, 0.5], ["O", "18f", 0.0152, 0.4569, 0.2475]], "relaxed_in": "r²SCAN+U (U = 2.4 eV on Ni)", "starting_structure": "a calculated one from the Materials Project"}, "ground_state": {"method": "r²SCAN+U", "program": "dft", "energy_above_hull_meV_per_atom": 0, "magnetic_order": "none"}, "notes_on_the_results": {"notes": ["The second strongest line, at 172 cm⁻¹, is 91% as strong as the strongest, so a small error could make them change places.", "The Born charges, as means over directions and each element's atoms, are 4.31 for La, 2.81 for Mg, 2.07 for Ni and −2.25 for O. A line's dipole needn't follow from the mean Born charges, since their principal values run from −2.84 to −1.85 for O."]}, "run_times": {"this_property": ["r²SCAN+U DFPT Γ-point phonons, permittivity and Born charges with their ground state (10 atoms, 5×5×5 k-mesh, further k-points of its own for the field's response): 40 s on 16 vCPUs (AMD EPYC)."]}}